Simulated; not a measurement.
{"formula": "Hf2Co3Si4", "space_group": "Pbcn", "property": "relaxed structure and formation energy", "method": {"name": "r²SCAN", "program": "dft", "known_error": "On alloys and other crystals with few anions or none in our tests, it missed measured formation enthalpies by 0.05 eV per atom and volumes by 1.5% on average. Its competing phases and elements may have used any of our builds. Put on one zero, their energies agreed within 0.13 meV per atom in nine of ten, but about one magnetic run in fifty ended in another state."}, "notes": ["A learned potential took the relaxation's first steps, and DFT finished it. No distortion of lower symmetry was looked for, except any that an order of spins or orbitals brings, so the crystal may be unstable against one.", "The values with spin–orbit coupling rest on a further run, with no atom moved. All the others leave it out.", "The hull is built from a list of measured and predicted phases of these elements, in the same method. Most of those were relaxed by a learned potential and then loosely by DFT, which in a few left the potential's cell as it was.", "In our tests the cohesive energies of 22 transition metals missed by 0.4 eV per atom on average, and a compound carries its elements' errors in proportion.", "The states at the Fermi level are averaged over about 0.1 eV.", "A label such as Co1 counts that element's sites, in the structure's order.", "The formation energy is relative to hcp Hf, ferromagnetic fcc Co (lower in r²SCAN than its usual form) and diamond Si.", "r²SCAN puts the magnetic metals Cr, Fe and Co too low in energy beside many of their compounds, so one that has been made can seem unstable, most of all where that element is among its competing phases. In our tests, the formation energies of CoSb, Co₂P, Zr₂Co, HfCo₂, FeGe, FeSi and Cr₃Si lay about 0.1 to 0.2 eV per atom above measured ones, but those of Pt's alloys with Cr or Fe (CrPt₃, FePt, FePt₃ and Fe₃Pt) lay about as far below."], "structure": {"cell": {"a": 6.681, "b": 5.158, "c": 13.584}, "sites": [["Hf", "8d", 0.1015, 0.23, 0.1456], ["Co", "4c", 0, 0.7237, 0.25], ["Co", "8d", 0.2227, 0.0066, 0.4818], ["Si", "8d", 0.0178, 0.2846, 0.5685], ["Si", "8d", 0.2463, 0.0208, 0.8133]], "relaxed_in": "r²SCAN", "before_relaxation": {"source": "a calculated one from the Materials Project", "space_group": "Pbcn", "cell": {"a": 6.68, "b": 5.154, "c": 13.57}, "sites": [["Hf", "8d", 0.1015, 0.2299, 0.1456], ["Co", "4c", 0, 0.7238, 0.25], ["Co", "8d", 0.2227, 0.0065, 0.4821], ["Si", "8d", 0.0177, 0.2846, 0.5686], ["Si", "8d", 0.2464, 0.0208, 0.8134]]}}, "values": {"formation_energy_eV_per_atom": -0.7, "energy_above_hull_meV_per_atom": 0, "cohesive_energy_eV_per_atom": 5.76, "band_gap_eV": 0.0, "states_at_fermi_level_per_eV_per_atom": 0.5, "unenhanced_sommerfeld_coefficient_mJ_per_K2_per_mol_of_atoms": 1.19, "density_g_per_cm3": 9.17, "volume_Å3_per_atom": 13.0, "magnetic_order": "none", "formation_energy_with_spin_orbit_eV_per_atom": -0.701, "band_gap_with_spin_orbit_eV": 0.0, "states_at_fermi_level_with_spin_orbit_per_eV_per_atom": 0.5, "dimensions_of_bonding": 3, "is_polar": false, "nearest_neighbours_Å": {"Co–Si": 2.28, "Hf–Co": 2.66}, "neighbours": {"Hf": "6 Co at 2.66 to 3.05 Å, 8 Si at 2.72 to 3.03 Å and 3 Hf (1 at 3.14 and 2 at 3.25 Å)", "Co1": "6 Si (4 at 2.28 and 2 at 2.47 Å) and 6 Hf (2 at 2.99, 2 at 3.02 and 2 at 3.05 Å) [icosahedron]", "Co2": "5 Si (3 at 2.30, 1 at 2.35 and 1 at 2.39 Å), 2 Co at 2.60 Å and 3 Hf (1 at 2.66, 1 at 2.86 and 1 at 3.00 Å)", "Si1": "5 Co at 2.30 to 2.47 Å, 3 Si (1 at 2.71, 1 at 2.75 and 1 at 2.91 Å) and 4 Hf at 2.75 to 3.03 Å", "Si2": "3 Co (2 at 2.28 and 1 at 2.30 Å), 4 Si (2 at 2.58, 1 at 2.71 and 1 at 2.75 Å) and 4 Hf at 2.72 to 2.81 Å"}, "lowest_mixture_of_other_formulas": [{"formula": "Hf4Co4Si7", "space_group": "I4/mmm", "share_of_atoms": 0.556, "formation_energy_eV_per_atom": -0.736, "structure_is_from": "the Materials Project"}, {"formula": "HfCo2Si2", "space_group": "I4/mmm", "share_of_atoms": 0.37, "formation_energy_eV_per_atom": -0.689, "structure_is_from": "the Materials Project"}, {"formula": "CoSi", "space_group": "P2_13", "share_of_atoms": 0.074, "formation_energy_eV_per_atom": -0.479, "structure_is_from": "the Materials Project"}], "energy_above_that_mixture_meV_per_atom": -1}, "notes_on_the_results": {"notes": ["An estimate puts this formula's other structure higher. It rests on a stored DFT result in the DFT code's r²SCAN. The nearest is in space group Cmce, and is estimated to lie about 5 meV per atom higher.", "The relaxed crystal is itself among the listed phases, one from the Materials Project, and the Materials Project or the COD lists a sample in its space group.", "No lower state came from starting with parallel or opposed spins."]}, "run_times": {"relaxation_and_ground_state": ["The learned potential PET-OMat, first guess at the structure, which DFT may not use (36 atoms): 10 s on 4 vCPUs (AMD EPYC).", "r²SCAN single point, 17 runs: from 35 s (36 atoms, 96 k-points, light settings) to 4.7 min (72 atoms, 40 k-points, spin-polarised, light settings) on 4 vCPUs, summing to 31 min.", "r²SCAN single point, 2 runs (72 atoms, spin-polarised, light settings): 86 s (40 k-points) and 2.1 min (48 k-points) on 16 vCPUs (AMD EPYC).", "r²SCAN relaxation (36 atoms, 80 k-points, 7 steps): 1.8 min on 4 vCPUs (Intel Xeon 6975P-C).", "r²SCAN single point with band energies (36 atoms, 96 k-points, bands at 108 k-points): 3.0 min on 4 vCPUs (Intel Xeon Platinum 8488C).", "r²SCAN single point with density of states (36 atoms, 64 k-points, 512-point k-mesh for the density of states): 77 s on 4 vCPUs (Intel Xeon 6975P-C).", "r²SCAN+SOC single point with density of states (36 atoms, 64 k-points, 512-point k-mesh for the density of states): 9 s on one H100 GPU.", "Together these used 3.4 vCPU-hours and 9 s of an H100."]}}